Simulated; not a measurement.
{"formula": "WNi12Sn3", "space_group": "P4/mmm", "property": "Mössbauer parameters", "of": {"nucleus": "119Sn"}, "method": {"name": "r²SCAN", "program": "dft", "known_error": "In our tests its isomer shifts missed 27 measured ones by 0.12 mm/s on average, and its splittings were typically a quarter off, and too large for tin(II)."}, "notes": ["The parameters are for atoms at rest. Velocities are for the γ ray of 23.87 keV. The splitting has the sign of eQVzz, for the excited level's tabulated quadrupole moment Q of −132 mb (Stone, IAEA, INDC(NDS)-0833, 2021). A site's number counts its element's sites in the structure's order.", "The isomer shift is against CaSnO₃ or SnO₂, from the density at the nucleus by a straight line that is fitted to the measured shifts of 27 sites. How well it ranks similar crystals hasn't been tested.", "Spin–orbit coupling is left out, which can move the gradients at and beside W and Sn. In our tests it moved some heavy elements' by next to nothing, and Bi's in Bi₂Se₃ by over half."], "structure": {"cell": {"a": 3.671, "c": 14.625}, "sites": [["W", "1a", 0, 0, 0], ["Ni", "1c", 0.5, 0.5, 0], ["Ni", "1d", 0.5, 0.5, 0.5], ["Ni", "2h", 0.5, 0.5, 0.244], ["Ni", "4i", 0, 0.5, 0.1163], ["Ni", "4i", 0, 0.5, 0.373], ["Sn", "1b", 0, 0, 0.5], ["Sn", "2g", 0, 0, 0.2488]], "relaxed_in": "r²SCAN", "starting_structure": "a calculated one from the Alexandria database"}, "values": {"sites": {"Sn1": {"isomer_shift_mm_per_s": 1.37, "quadrupole_splitting_mm_per_s": 0.0, "Vzz_1e21_V_per_m2": 0.026, "asymmetry": 0, "Vzz_axis": "along c"}, "Sn2": {"isomer_shift_mm_per_s": 1.35, "quadrupole_splitting_mm_per_s": -0.15, "Vzz_1e21_V_per_m2": 1.84, "asymmetry": 0, "Vzz_axis": "along c"}}, "mean_isomer_shift_mm_per_s": 1.36}, "ground_state": {"method": "r²SCAN", "program": "dft", "energy_above_hull_meV_per_atom": 24, "magnetic_order": "none"}, "notes_on_the_results": {"notes": ["By Löwdin's projections, Sn1's valence shell holds 1.46 s and 3.05 p electrons, of which the p orbital along the axis of Vzz holds 1.02 electrons, and the two across it 1.01 each on average; Sn2's valence shell holds 1.45 s and 3.12 p electrons, of which the p orbital along the axis of Vzz holds 1.05 electrons, and the two across it 1.04 each on average. These counts move charge from anions to cations, so they compare only between sites with like neighbours, and to about 0.03 electron. In our tests an imbalance of under 0.2 electron followed the gradient poorly. In a few test crystals an s electron was worth about +3.6 mm/s of shift, and a p electron −0.4."]}, "run_times": {"this_property": ["r²SCAN single point with electric field gradients (16 atoms, 864 k-points): 30 s on 16 vCPUs (Intel Xeon).", "r²SCAN single point with electric field gradients (16 atoms, 484 k-points): 38 s on 4 vCPUs (AMD EPYC).", "r²SCAN single point (16 atoms, 1,014 k-points): 48 s on 16 vCPUs (Intel Xeon).", "Together these used 23 vCPU-minutes."]}}